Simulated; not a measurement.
{"formula": "C2H2BClF3N", "space_group": "P-1", "property": "relaxed structure and formation energy", "method": {"name": "r²SCAN+rVV10", "program": "dft", "known_error": "On molecular and organic crystals with hydrogen in our tests, none with a Hubbard U, it put 14 formation energies 0.1 eV per atom below their measured enthalpies, and made volumes 5% too small, on average. Its competing phases and elements may have used any of our builds. Put on one zero, their energies agreed within 0.13 meV per atom in nine of ten, but about one magnetic run in fifty ended in another state."}, "notes": ["The hull is built from a list of measured and predicted phases of these elements, in the same method. Most of those were relaxed by a learned potential and then loosely by DFT, which in a few left the potential's cell as it was.", "The formation energy leaves out zero-point energy, which matters with so much hydrogen.", "The cohesive energy is relative to free atoms, and not to free molecules.", "An organic compound can lie far above the hull and still keep, since its bonds change only over high barriers.", "The groups are judged by their atoms' distances, and leave out bonds to metals.", "A label such as C1 counts that element's sites, in the structure's order.", "The formation energy is relative to graphite, H₂ molecules, α-rhombohedral B, N₂ molecules, Cl₂ molecules and F₂ molecules.", "Our list of phases has no other structure of this formula, so none was compared.", "In a crystal of molecules, the gap in r²SCAN+rVV10 was typically 35 to 45% narrower than by G₀W₀ in our tests."], "values": {"formation_energy_eV_per_atom": -1.252, "energy_above_hull_meV_per_atom": 206, "cohesive_energy_eV_per_atom": 4.77, "band_gap_eV": 5.04, "gap_is_direct": true, "least_direct_gap_eV": 5.04, "density_g_per_cm3": 2.01, "volume_Å3_per_atom": 11.84, "magnetic_order": "none", "covalent_groups_of_non_metals_per_formula_unit": {"C2H2BClF3N": 1}, "dimensions_of_bonding": 0, "is_polar": false, "nearest_neighbours_Å": {"C–H": 1.09, "C–N": 1.14, "B–F": 1.37, "C–Cl": 1.78}, "neighbours": {"C1 and C4": "2 H at 1.09 Å (110 to 111° apart), 1 C at 1.44 Å and 1 Cl at 1.78 Å (C–C–Cl 109 to 110°)", "C2 and C3": "1 N at 1.14 Å and 1 C at 1.44 Å (N–C–C 179 to 180°)", "H1, H2, H3 and H4": "1 C at 1.09 Å", "B1 and B2": "3 F at 1.37 to 1.38 Å and 1 N at 1.60 to 1.61 Å", "N1 and N2": "1 C at 1.14 Å and 1 B at 1.60 to 1.61 Å (C–N–B 172 to 174°)", "Cl1 and Cl2": "1 C at 1.78 Å", "F1, F2, F3, F4, F5 and F6": "1 B at 1.37 to 1.38 Å"}, "lowest_mixture_of_other_formulas": [{"formula": "NH4BF4", "space_group": "Pnma", "share_of_atoms": 0.5, "formation_energy_eV_per_atom": -1.911, "structure_is_from": "the Materials Project"}, {"formula": "C", "share_of_atoms": 0.183}, {"formula": "BF3", "space_group": "P2_1/c", "share_of_atoms": 0.133, "formation_energy_eV_per_atom": -3.015, "structure_is_from": "the Materials Project"}, {"formula": "BCl3", "space_group": "P6_3/m", "share_of_atoms": 0.067, "formation_energy_eV_per_atom": -1.172, "structure_is_from": "the Materials Project"}, {"formula": "C2Cl6", "space_group": "Pnma", "share_of_atoms": 0.067, "formation_energy_eV_per_atom": -0.301, "structure_is_from": "the Materials Project"}, {"formula": "N2", "space_group": "P4_2/mnm", "share_of_atoms": 0.05, "formation_energy_eV_per_atom": -0.047, "structure_is_from": "the Materials Project"}], "energy_above_that_mixture_meV_per_atom": 206}, "measured": ["Measured at 173 K: a = 7.499 Å, b = 7.682 Å, c = 9.275 Å, α = 103.66°, β = 90.39° and γ = 90.39° (Phillips et al., Inorganic Chemistry, 2005; COD 4300537). The relaxed volume is 8.8% smaller. In the measured cell, the relaxed fractional coordinates put every atom but H within 0.19 Å of its measured place, and every H within 0.25 Å. A measured place of H is often rough, above all where it was found with X-rays, which hardly see H and put it too near the atom that it is bonded to.", "Measured: volume 12.98 Å³/atom (173 K, diffraction)."], "structure": {"cell": {"a": 7.341, "b": 7.365, "c": 9.03, "alpha": 104.08, "beta": 90.4, "gamma": 90.66}, "sites": [["C", "2i", 0.139, 0.2342, 0.4724], ["C", "2i", 0.1874, 0.7604, 0.9449], ["C", "2i", 0.3058, 0.2123, 0.5508], ["C", "2i", 0.3569, 0.7357, 0.8637], ["H", "2i", 0.0408, 0.3059, 0.5562], ["H", "2i", 0.086, 0.0973, 0.4115], ["H", "2i", 0.4333, 0.6244, 0.8952], ["H", "2i", 0.4351, 0.8665, 0.8919], ["B", "2i", 0.1256, 0.2056, 0.8869], ["B", "2i", 0.3837, 0.8009, 0.2813], ["N", "2i", 0.0533, 0.78, 0.0101], ["N", "2i", 0.4383, 0.1966, 0.6133], ["Cl", "2i", 0.1833, 0.3698, 0.3377], ["Cl", "2i", 0.3133, 0.6739, 0.6634], ["F", "2i", 0.0944, 0.0559, 0.7629], ["F", "2i", 0.139, 0.3723, 0.8441], ["F", "2i", 0.2358, 0.8109, 0.3755], ["F", "2i", 0.27, 0.1755, 0.9745], ["F", "2i", 0.3895, 0.6346, 0.1715], ["F", "2i", 0.3975, 0.9551, 0.2213]], "relaxed_in": "r²SCAN+rVV10", "before_relaxation": {"source": "a measured one from the Crystallography Open Database", "space_group": "P-1", "cell": {"a": 7.499, "b": 7.682, "c": 9.275, "alpha": 103.66, "beta": 90.39, "gamma": 90.39}, "sites": [["C", "2i", 0.1378, 0.232, 0.4664], ["C", "2i", 0.1901, 0.7517, 0.9466], ["C", "2i", 0.3023, 0.2138, 0.5465], ["C", "2i", 0.359, 0.7276, 0.8675], ["H", "2i", 0.0451, 0.2815, 0.5362], ["H", "2i", 0.098, 0.1152, 0.4097], ["H", "2i", 0.4248, 0.6307, 0.8932], ["H", "2i", 0.4304, 0.8361, 0.8963], ["B", "2i", 0.1234, 0.2057, 0.8918], ["B", "2i", 0.3902, 0.8011, 0.2881], ["N", "2i", 0.059, 0.7706, 0.009], ["N", "2i", 0.4298, 0.2018, 0.6095], ["Cl", "2i", 0.1772, 0.3751, 0.3454], ["Cl", "2i", 0.3174, 0.6773, 0.6743], ["F", "2i", 0.088, 0.0706, 0.7718], ["F", "2i", 0.1497, 0.3635, 0.8559], ["F", "2i", 0.2507, 0.8146, 0.3837], ["F", "2i", 0.2525, 0.1608, 0.9791], ["F", "2i", 0.3927, 0.6444, 0.1838], ["F", "2i", 0.4074, 0.9479, 0.2315]]}}, "notes_on_the_results": {"notes": ["DFT reaches this structure both by itself and after a learned potential has taken the relaxation's first steps. No distortion of lower symmetry was looked for, except any that an order of spins or orbitals brings, so the crystal may be unstable against one.", "Its volume ends 9% smaller than in the measured structure from which it began. The calculation leaves out thermal and zero-point expansion.", "The strongest bonds, judged by their lengths, form separate C₂H₂BNClF₃ groups, and the shortest contact between those is H–F at 2.14 Å. Between atoms other than H it is C–F at 2.80 Å.", "The relaxed crystal is itself among the listed phases, and the Materials Project or the COD lists a sample in its space group.", "No moments survive from a start with parallel spins.", "The band gap is direct, at the zone-boundary point k = (0, 0.5, 0). The conduction bands are as low at a point near k = (0.07, −0.52, 0.12), to within 0.01 eV. Here k is in the reciprocal axes of the conventional cell."]}, "run_times": {"relaxation_and_ground_state": ["The learned potential PET-MAD, first guess at the structure, which DFT may not use (40 atoms): 23 s on 4 vCPUs (AMD EPYC).", "r²SCAN+rVV10 single point, 2 runs (40 atoms, 18 k-points, spin-polarised): 7 to 20 s each on 16 vCPUs.", "r²SCAN+rVV10 relaxation, 3 runs (40 atoms): from 13 s (18 k-points, 7 steps) to 38 s (18 k-points, 9 steps) on 16 vCPUs (Intel Xeon), summing to 80 s.", "r²SCAN+rVV10 single point with band energies, 2 runs (40 atoms, 3×3×3 k-mesh): 10 s (bands at 47 k-points) and 29 s (bands at 108 k-points) on 16 vCPUs.", "Together these used 40 vCPU-minutes."]}}